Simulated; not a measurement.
{"formula": "Cs2Pd3Se4", "space_group": "Fmmm", "property": "large polarons", "method": {"name": "r²SCAN+rVV10, by Fröhlich's model and Feynman's solution of it, from the band masses, the Born charges and the vibrations at Γ, with the response to a field in r²SCAN", "program": "dft", "known_error": "In our tests on six simple semiconductors and halides, the electrons' coupling lay within 20% of the value that follows from measurements in five (listed by Devreese, arXiv:cond-mat/0004497) and was half of it in CuCl (whose measured phonon we took from memory), and holes, edges of d or f bands and compounds of Pb, Bi or Po weren't tested."}, "notes": ["Spin–orbit coupling is left out. Where an edge is made of the levels of Se, other than s levels, it can change that carrier's mass severalfold, and the other values change with the mass.", "Masses are in electron masses, at the polar phonons' energy from each band edge, and α is the Fröhlich coupling. The model leaves out short-range forces, which can trap a carrier whatever its α.", "Here k is in the reciprocal vectors of the cell that is given.", "The remaining notes are on the crystal's structure and ground state.", "The gap in r²SCAN+rVV10 is typically 20 to 30% too narrow, by our tests."], "caution": "Some of these results are doubtful; see the notes after them.", "values": {"electron_frohlich_coupling": null, "electron_polaron_binding_meV": null, "electron_polaron_mass_m_e": null, "hole_frohlich_coupling": null, "hole_polaron_binding_meV": null, "hole_polaron_mass_m_e": null, "mean_longitudinal_polar_phonon_meV": null}, "structure": {"cell": {"a": 6.489, "b": 11.108, "c": 14.085}, "sites": [["Cs", "8i", 0, 0, 0.346], ["Pd", "4a", 0, 0, 0], ["Pd", "8e", 0.25, 0.25, 0], ["Se", "16m", 0, 0.1677, 0.1152]], "relaxed_in": "r²SCAN+rVV10", "starting_structure": "a calculated one from the Materials Project"}, "ground_state": {"method": "r²SCAN+rVV10", "program": "dft", "energy_above_hull_meV_per_atom": 0, "magnetic_order": "none"}, "notes_on_the_results": {"notes": ["A polar vibration is so soft that the coupling depends on small errors in the forces. The lowest polar one lies at 55 cm⁻¹, and its kinetic energy is 68% Cs, 17% Se and 15% Pd. Adding (2.5 meV)² to the square of each vibration's energy changes the coupling by more than our limit of 8%.", "ε∞ is 6.82 and ε₀ is 9.25, and 1/ε∞ − 1/ε₀, as a mean over directions, is 0.0398. The longitudinal polar modes that screen most lie between 8 and 28 meV. One mean stands for them only roughly. Of all this, only ε∞ counts as a value.", "Electrons, at a point near k = (0.41, 0.01, 1): the conductivity mass is 0.88, and α uses ⟨√m⟩² = 1.0. Summed over the polar modes, α is 1.52, and with a mean phonon of 10 meV the length √(ħ/2mω) is 18.7 Å. The polaron is bound by 16.2 meV, and its mass is 1.2. With the band's anisotropy, the coupling is taken to add to the polaron's mass as α = 1.78 would in a round band. By direction and band, the masses run from about 0.43 to 2.5 or more, so one mass stands for them only roughly. None of these numbers for the electrons counts as a value, since they rest on that soft vibration, and since in r²SCAN+rVV10 another valley at a point near k = (0.01, 0.72, 1), or a flat stretch of the band, lies within 0.05 eV of their edge, and the model leaves that out.", "Holes, at the zone-boundary point k = (0, 1, 1): the conductivity mass is 1.3, and α uses ⟨√m⟩² = 1.7. Summed over the polar modes, α is 1.81, and with a mean phonon of 10 meV the length √(ħ/2mω) is 14.8 Å. The polaron is bound by 19.4 meV, and its mass is 2.1. With the band's anisotropy, the coupling is taken to add to the polaron's mass as α = 2.48 would in a round band. By direction and band, the masses run from about 0.85 to 15 or more, so one mass stands for them only roughly. None of these numbers for the holes counts as a value, since they rest on that soft vibration.", "With so narrow a calculated gap, ε∞ and a light band's mass can be far off, and the polarons' values with them.", "The remaining notes are on the crystal's structure and ground state.", "An estimate puts this formula's other structure higher. It rests on a stored DFT result in the DFT code's r²SCAN, shifted by a fit to the scale of the DFT code's r²SCAN+rVV10. Only the shift depends on a structure that a learned potential relaxed."]}, "run_times": {"this_property": ["r²SCAN+rVV10 finite-difference Γ-point phonons with their ground state (9 atoms, 5×5×5 k-mesh): 63 s on 16 vCPUs (AMD EPYC).", "r²SCAN DFPT permittivity and Born charges with their ground state (9 atoms, 5×5×5 k-mesh, further k-points of its own for the field's response): 19 s on 16 vCPUs (AMD EPYC).", "r²SCAN+rVV10 single point with band energies (9 atoms, 32 k-points, bands at 197 k-points): 16 s on 16 vCPUs (AMD EPYC).", "r²SCAN+rVV10 single point with band energies, 4 runs (9 atoms, 32 k-points): from 6 s (bands at 1 k-point) to 20 s (bands at 56 k-points) on 4 vCPUs (AMD EPYC), summing to 48 s.", "Together these used 29 vCPU-minutes."]}}